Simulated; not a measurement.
{"formula": "Ti3MoN4", "space_group": "Pm-3m", "property": "dilute substitutional solute", "of": {"solute": "Ca"}, "method": {"name": "r²SCAN supercell, relaxed in a fixed cell and corrected for its strain", "program": "dft", "known_error": "In pure non-magnetic metals, plain r²SCAN missed 22 measured heats of solution by 0.13 eV on average and up to 0.5, 32 changes of volume by 0.6 Å³ and up to 3.8, with transition metals' the worst, and 18 bindings with a vacancy by 0.07 eV and up to 0.2, and all three heats at saturation were 0.3 to 0.7 eV too high; no compound was checked."}, "notes": ["One atom of Ca took the place of one of Mo or Ti or N in a supercell of 72 atoms that repeats every 9.5 Å, and the atoms were relaxed in the fixed cell. Each of four unlike sites was calculated.", "No site between the atoms was calculated. Each relaxation kept its starting symmetry, so a lower form with less would have been missed. Zero-point motion and the entropy of vibrations are left out.", "An element's sites are numbered in the order in which the structure lists them."], "caution": "Some of these results are doubtful; see the notes after them.", "values": {"heat_of_solution_from_its_element_eV": null, "heat_of_solution_at_saturation_eV": null, "change_of_volume_Å3_per_solute_atom": null}, "structure": {"cell": {"a": 4.254}, "sites": [["Ti", "3c", 0, 0.5, 0.5], ["Mo", "1a", 0, 0, 0], ["N", "1b", 0.5, 0.5, 0.5], ["N", "3d", 0.5, 0, 0]], "relaxed_in": "r²SCAN", "starting_structure": "an ordered model of a disordered alloy, made by putting other elements into a structure from the Materials Project or the Crystallography Open Database and relaxing it with the learned potential PET-OMat"}, "ground_state": {"method": "r²SCAN", "program": "dft", "energy_above_hull_meV_per_atom": 95, "magnetic_order": "none"}, "notes_on_the_results": {"notes": ["With the Ca on Mo, a check fails. The crystal itself has a lower form, into which the defect lets it relax. With the atom put back, the supercell of 72 atoms relaxes to 5 meV per atom under the crystal, or 0.36 eV in all. There Mo has moved furthest, by 0.25 Å, and to within 0.1 Å the space group is R-3. In a metal, so small a gain may come from the sampling of k-points. With the Ca on Ti, a check fails. The crystal itself has a lower form, into which the defect lets it relax. With the atom put back, the supercell of 72 atoms relaxes to 4 meV per atom under the crystal, or 0.26 eV in all. There Mo has moved furthest, by 0.18 Å, and to within 0.1 Å the space group is P-1. In a metal, so small a gain may come from the sampling of k-points. So the numbers below are only as calculated, and none counts as a value.", "Its heat of solution on Mo is −2.05 eV, counted from fcc Ca (space group Fm-3m), so dissolving it gives off heat. That is for the growth of the host that favours the solute most, with a chemical potential, counted from the element at 0 K, of 0.00 eV for Mo, in equilibrium with solid Mo₅N₆ (structure by analogy) and solid TiN from the Materials Project. It would be −1.05 eV on Ti, 9.87 eV on N2 and 12.20 eV on N1, in the growth that favours each. At saturation the heat on Mo is 0.10 eV, with chemical potentials, counted from the elements at 0 K, of −2.15 eV for Ca and 0.00 eV for Mo, in equilibrium with solid TiN from the Materials Project and solid CaMoN₂ (structure by analogy). That heat depends on how stable solid CaMoN₂ really is, for which only a predicted structure was used. The higher that is, the less dissolves. The host lies 95 meV per atom above its competing phases, which set the chemical potentials. Its own atoms' are on average that much higher, and one element's may be several times that, which would shift the heats.", "Relaxing moves the nearest atoms: 6 N by 0.07 Å outwards on average. By the cell's stress and the host's bulk modulus, each atom of Ca would swell the crystal by 6.1 Å³, or 63% of a mean atom's volume. For the fixed cell's strain, 0.03 eV has been taken off its energy there. For so large a misfit, larger cells changed the heats by up to 0.2 eV in our tests. No moment was put on the solute.", "With the Ca on N1, a check fails. The crystal itself has a lower form, into which the defect lets it relax. With the atom put back, the supercell of 72 atoms relaxes to 5 meV per atom under the crystal, or 0.36 eV in all. There Mo has moved furthest, by 0.25 Å, and to within 0.1 Å the space group is R-3. In a metal, so small a gain may come from the sampling of k-points. It changes the moments of atoms over 5.2 Å away by up to 0.6 μB, so the supercell has left the crystal's magnetic state. That bears on no value, but does on any figure above for that site or pair."]}, "run_times": {"this_property": ["Choice of a supercell: 2 s on 16 vCPUs (AMD EPYC).", "r²SCAN single point, 15 runs: from 18 s (8 atoms, 1,944 k-points) to 9.1 min (72 atoms, 6×6×6 k-mesh, spin-polarised) on 16 vCPUs (AMD EPYC), summing to 31 min.", "r²SCAN relaxation in a fixed cell, 10 runs (72 atoms, 3×3×3 k-mesh): from 34 s (7 steps) to 3.6 min (spin-polarised, 7 steps) on 16 vCPUs (AMD EPYC), summing to 14 min.", "Together these used 12 vCPU-hours.", "Its runs, timed or not, include those on the perfect crystal, but not any shared ones behind its elements' energies and its competing phases."]}}